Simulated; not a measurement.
{"property": "adsorption energy", "adsorbate": "MeOH", "adsorbate_name": "methanol", "adsorbate_formula": "CH4O", "surface": "bare rutile TiO₂(110)", "series": ["Adsorption of water and the alcohols, ROH, on bare rutile TiO₂(110), changing the group R", "Adsorption of MeOH on the bare (110) faces of rutile oxides, changing the metal", "Adsorption of MeOH on bare TiO₂ and SrTiO₃, changing the form and face", "Adsorption of MeOH on rutile TiO₂(110), changing how the surface is ended"], "definition": "The energy of the slab with one adsorbate, less those of the relaxed clean slab and the free adsorbate, so that a negative one means binding. It has no zero-point, thermal or spin–orbit term.", "method": "Plane-wave PAW DFT, with a dipole correction and Gaussian smearing of 0.01 eV, extrapolated to none. r²SCAN+rVV10 relaxed the slabs at a cutoff of 570 eV with a shifted 2×2 mesh. rev-vdW-DF2, RPBE-D3, HSE06-D3 and ωB97M-V are self-consistent single points on those structures, at 510 eV (570 for ωB97M-V). D3 is the dftd3 library's, with zero damping for RPBE and Becke–Johnson damping for HSE06. The free adsorbate is in a box, at Γ. The DFT code's cutoffs are the middle of a smooth edge, and its single points have its search for lower electronic states. The slab's runs have no spin, and that with the adsorbate was tested for a magnetic state.", "slab": "The slab was cut from the bulk crystal, with 3 trilayers, of which the lowest is held. Its back has split water, which stands in for the crystal below. Its cell has 78 O, 12 H and 36 Ti, and one adsorbate on one side, which is 0.87 per nm².", "search": "The learned potential PET-MAD with D3 proposed poses from 80 starts and 48 further moves. DFT took a few steps in 7 trials, and went on to relax 3. The search was for the whole molecule, and didn't look for its reactions, whose products may lie much lower. Starts were put in contact, so a barrier may lie between the gas and a structure here.", "known_errors": "Against 25 measured energies of small molecules on bare MgO, TiO₂ and ZnO, r²SCAN+rVV10 passed our check. It missed them by 0.12 eV on average (20% of their mean), always binding too strongly, and changes between like cases by 0.08 eV (23%). The other methods' errors in the energies were 9% in rev-vdW-DF2, 17% in RPBE-D3, 24% in HSE06-D3 and 19% in ωB97M-V. In 76 adsorptions of molecules on silicon and, less often, its oxide and nitride, mostly weak ones, the mean differences from our values corrected to CCSD(T) were 8% (0.05 eV) for r²SCAN+rVV10, 10% for rev-vdW-DF2, 12% for ωB97M-V, 15% for RPBE-D3 and 17% for HSE06-D3. In 70 random cases, two searches that were at least as thorough as this one differed by over 0.05 eV in five (by up to 1.2 eV, or about 50%), and in a sixth only one of them found a minimum with the molecule whole. So a lower structure is missed in a few per cent or more. In 25 cases, 1.3 to 2 times the area moved the energy by 0.02 eV on average (1%), and 0.19 at most. In 27 cases on nine crystalline faces, a slab half as thick again moved it by 0.01 eV on average (1%) and 0.08 at most, but on rutile TiO₂(110) the thickness moved it by up to 0.3 eV (12%).", "notes": ["Binding on this face swings with the number of layers. On the bare slab, split water is bound about 0.1 eV (8%) more strongly than the mean for six and seven layers, and NH₃ within 2% of it. The slab's highest filled level lies in its lower half, about 0.3 eV inside the upper half's gap."], "adsorption_energy_eV": {"r²SCAN+rVV10": -1.38, "rev-vdW-DF2": -1.21, "RPBE-D3": -1.1, "HSE06-D3": -1.32, "ωB97M-V": -1.37}, "agreement": "The 5 functionals agree on the sign. They span 0.28 eV, or 20% of r²SCAN+rVV10's value.", "log10_of_the_desorption_rate_per_s": {"about": "Only an estimate, which takes the binding energy for the barrier. Its prefactor of 1e15 per second is assumed, and could be off by two or three powers of ten. Each 0.1 eV of error in the energy is about another, and r²SCAN+rVV10 mostly binds too strongly, so the true rate is probably higher, and may lie outside the range. A reaction may come first.", "150 °C": {"r²SCAN+rVV10": -1, "range_over_the_functionals": [-1, 2]}, "300 °C": {"r²SCAN+rVV10": 3, "range_over_the_functionals": [3, 5]}}, "in_r²SCAN+rVV10": {"geometry": {"about": "A bond here is a distance within 0.4 Å of the sum of two covalent radii, or 0.3 Å with H.", "binding": "Its O is bonded to 1 Ti of the surface. It donates 1 hydrogen bond.", "bonds_to_the_surface": {"adsorbate O (which had bonds to 1 C and 1 H) to surface Ti (which had bonds to 5 O)": {"ang": [2.15], "bond_index_ICOBI": [0.33]}}, "hydrogen_bonds_ang": [{"adsorbate O–H···O": 1.82}], "height_of_its_lowest_O_over_the_outermost_O_ang": 0.79, "its_most_changed_bonds_free_and_adsorbed_ang": {"O–H": [[0.96, 0.988]], "C–O": [[1.42, 1.437]], "C–H": [[1.095, 1.089], [1.088, 1.087], [1.095, 1.095]]}, "angles_free_and_adsorbed_deg": {"at its bonded O": [[108.1], [108.9]]}, "largest_move_in_the_slab_but_for_H_ang": {"O": 0.16}, "shortest_distance_to_its_periodic_images_ang": 8.66}, "parts_of_the_energy_eV": {"straining_the_slab": 0.3, "straining_the_adsorbate": 0.04, "joining_the_two_in_those_shapes": -1.72}, "rVV10's_term_within_the_whole_eV": -0.24, "bader_charges_e": {"net_on_the_adsorbate's_atoms": 0.07, "at_its_closest_bonds_before_and_after": {"adsorbate O (which had bonds to 1 C and 1 H)": [-1.11, -1.18], "surface Ti (which had bonds to 5 O)": [2.33, 2.37]}}, "dipole_of_the_free_adsorbate_debye": 1.6, "shift_of_the_vacuum_level_on_adsorption_eV": -0.58, "vibrations": {"about": "Harmonic and unscaled. The slab is fixed but for atoms bonded to the adsorbate (unless 6.5 or more times as heavy as their partner), so some modes are partly the slab's. The zero-point change is with all of it fixed. The adsorbed list has only modes with over 12% of their kinetic energy on the adsorbate. Modes against the surface are rough, and those under 100 cm⁻¹ aren't listed.", "free_per_cm": [3829, 3113, 3035, 2982, 1507, 1494, 1472, 1373, 1172, 1082, 1041, 301], "adsorbed_per_cm": [3306, 3154, 3096, 3001, 1507, 1482, 1460, 1435, 1172, 1143, 1019, 805, 380, 368, 297, 257, 228, 205, 170, 108], "change_of_zero_point_energy_on_adsorption_eV": 0.08}, "structure": {"about": "In Å, from the slab's nearest atom, with z along the outward normal.", "cell_ang": [[10.972, 0.0, 0.0], [3.312, 10.46, 0.0], [0.0, 0.0, 27.0]], "adsorbate": ["C -0.93 3.05 1.68", "O -1.57 2.12 0.79", "H -0.97 2.66 2.70", "H 0.12 3.19 1.39", "H -1.47 3.99 1.61", "H -1.04 1.28 0.77"], "nearest_atoms_of_the_slab": ["O 0.00 0.00 0.00", "Ti -1.84 2.50 -1.31", "O -2.32 0.60 -1.22", "O 0.14 2.40 -1.26", "O -1.35 4.36 -1.09", "Ti -1.12 -1.00 -1.09", "O -3.76 2.61 -1.13", "O -3.73 5.10 0.00", "Ti 1.29 0.76 -1.10", "Ti 0.55 4.24 -1.46", "O 2.44 1.65 0.00", "O -1.37 6.86 0.01", "O -2.30 -1.84 0.00", "Ti -2.56 6.00 -1.07", "O 2.46 4.14 -1.13", "Ti -4.22 0.75 -1.45", "O 0.11 -0.16 -2.55"]}}, "orbital_levels_from_the_vacuum_eV": {"about": "A thin slab's edges differ from a thick crystal's, and may be those of either face. An empty level within 1.2 eV of the vacuum is left out.", "r²SCAN+rVV10": {"clean_slab_over_the_whole_zone": {"highest_filled": -7.53, "lowest_empty": -5.3}, "free_adsorbate": {"highest_filled": -6.6}, "clean_slab_on_the_mesh": {"highest_filled": -7.59, "lowest_empty": -5.22}, "with_the_adsorbate_on_the_mesh": {"highest_filled": -7.01, "lowest_empty": -4.62, "shares_of_those_on_the_adsorbate": [0.0, 0.0]}}, "HSE06": {"clean_slab_over_the_whole_zone": {"highest_filled": -8.26, "lowest_empty": -4.88}, "free_adsorbate": {"highest_filled": -7.58}, "clean_slab_on_the_mesh": {"highest_filled": -8.33, "lowest_empty": -4.82}, "with_the_adsorbate_on_the_mesh": {"highest_filled": -7.75, "lowest_empty": -4.23, "shares_of_those_on_the_adsorbate": [0.0, 0.0]}}}, "runs_below": "They are those on the slab with its adsorbate, and any that ran out of memory. The references' had like inputs, and are left out with their warnings. The first steps were stopped after six on purpose, which the DFT code can call a failure.", "run_times": ["search for poses with the learned potential PET-MAD-S 1.6.0 and D3 (132 atoms): 1,393 s on 16 vCPUs (AMD EPYC).", "r²SCAN+rVV10 first steps from several poses in the DFT code, 2 runs (132 atoms): 439 to 1,065 s each on 8 vCPUs (AMD EPYC).", "r²SCAN+rVV10 relaxation, 3 runs (132 atoms): 247 to 494 s each on 8 vCPUs (AMD EPYC, Intel Xeon).", "r²SCAN+rVV10 forces at displaced structures, for vibrations, in the DFT code (132 atoms): 3,243 s on 8 vCPUs (AMD EPYC).", "r²SCAN+rVV10 single point (132 atoms): 492 s on 16 vCPUs (AMD EPYC).", "rev-vdW-DF2 and RPBE single points (132 atoms): 205 s on 8 vCPUs (AMD EPYC).", "HSE06 single point (132 atoms): 26 s on one H200.", "ωB97M-V single point (132 atoms): 64 s on one H200."]}